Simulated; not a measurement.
{"formula": "RbWBr6", "space_group": "C2/c", "property": "a calculation that gave no result", "of": {"calculation": "magnetocrystalline anisotropy", "settings": {"functional": "r2SCAN", "self-consistent": false}}, "method": {"name": "magnetocrystalline anisotropy, for the crystal as relaxed in r²SCAN+U+rVV10 (U = 3 eV on W)", "program": "dft"}, "notes": ["The remaining notes are on the crystal's structure and ground state.", "The magnetic orders were compared without spin–orbit coupling, which is strong on W, and can change which is lowest.", "r²SCAN+U+rVV10 can choose the wrong magnetic order, or give one to a crystal that really has none."], "caution": "The crystal's structure or ground state is in some doubt; see the notes after the results.", "structure": {"cell": {"a": 12.279, "b": 6.532, "c": 12.557, "beta": 101.43}, "sites": [["Rb", "4e", 0, 0.0852, 0.25], ["W", "4c", 0.25, 0.25, 0], ["Br", "8f", 0.0753, 0.4017, 0.8952], ["Br", "8f", 0.1462, 0.0665, 0.5331], ["Br", "8f", 0.211, 0.4076, 0.1711]], "relaxed_in": "r²SCAN+U+rVV10 (U = 3 eV on W)", "starting_structure": "a guess, made by putting other elements into another crystal's structure, and relaxing or resizing it with learned potentials"}, "ground_state": {"method": "r²SCAN+U+rVV10", "program": "dft", "energy_above_hull_meV_per_atom": 2, "magnetic_order": "ferromagnetic", "kind_of_order_is_decided_in_this_method": false}, "notes_on_the_results": {"notes": ["The anisotropy is not settled, since second variation couldn't be solved, and self-consistent runs alone aren't made for an order of so low a symmetry. The finest k-mesh has 32 points, with a smearing of 0.05 eV.", "The remaining notes are on the crystal's structure and ground state.", "The magnetic order is undecided, since the lowest states are too close to rank with confidence.", "The gap depends on the order: in r²SCAN+U+rVV10 and on the same k-points, another state, with opposed spins and no net moment, has a gap that is 0.20 eV wider.", "The gap in r²SCAN+U+rVV10 may be too narrow, but a U on Mo or W can also open a gap in a crystal that is really a metal."]}, "run_times": {"this_calculation": ["r²SCAN single point with force-theorem magnetic anisotropy, stopped by an error (16 atoms, 32 k-points, spin-polarised): 88 s on 16 vCPUs (Intel Xeon).", "r²SCAN single point (16 atoms, 32 k-points, spin-polarised): 2.4 min on 4 vCPUs (Intel Xeon).", "pymatgen, Ewald sums of magnetic dipoles: 1 s on 4 vCPUs (AMD EPYC).", "Together these used 33 vCPU-minutes."]}}